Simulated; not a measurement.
{"step": "MoCpN* → Mo(Cp)* + N*", "abbreviations": {"Cp": "cyclopentadienyl, C5H5"}, "face": "Mo(110)", "about": "Part of a network of reactions for the thermal atomic layer deposition of Mo on itself. The slab was cut from the crystal at rev-vdW-DF2's lattice (a = 3.149 Å), and is 6.7 Å thick, with its lowest 50% of atoms held. In rev-vdW-DF2's tests of this slab with Cl, CO and an adatom, a finer k-mesh than the energies' moved an energy of adsorption by up to 0.03 eV (1.5%), a wider cell (where the site was the same) by 0.02 eV (0.8%), and more held layers by 0.02 eV (0.9%), where the percentages are of those energies' mean size. ", "method": "Plane-wave PAW DFT in our DFT code. rev-vdW-DF2 made the structures and vibrations, from starts that learned potentials proposed, and r²SCAN+rVV10, optB88-vdW and RPBE are single points on those structures. optB88-vdW is close kin to rev-vdW-DF2, so their agreement shows little, and RPBE has no dispersion, so it binds large fragments too weakly. A star marks what is adsorbed. Each fragment is alone in its cell on a clean face, where a film that grows is crowded and rough. Energies are electronic, with no zero-point energy unless they say so. The slab is Mo64, with its lowest 32 atoms held, in a cell of 1.12 nm² by 25 Å, with a dipole correction. Its k-mesh is 2×2 shifted for structures and 3×3 for energies, which are extrapolated from a Gaussian smearing of 0.2 eV. Each energy had a search for lower electronic states. rev-vdW-DF2's also tested for a magnet, and the other methods have spin only where it found one. Wavenumbers are with the slab held still, so by the reduced mass the stretch of a bond to one of its atoms is too low, by up to about half where that atom is much the lighter. Reactants and products are each at their lowest found, and apart, from runs that aren't among those timed here. Atoms count as bonded within 1.22 times the sum of their covalent radii plus 0.1 Å, and hollows of different stacking aren't told apart.", "search": "The learned potential PET-MAD began 18 scans and 40 guesses with the bonds half made, and refined the lowest, which it also tried at 24 other places. Another learned potential climbed from 32 copies of the lowest tops. DFT tried 4 of the lowest paths, and a lower one may exist. Moves between sites and conformers are taken to be faster than the step. One calculator jumped between all these structures, which is the likely cause of any warning on its trajectory's energy.", "known_errors": ["Against 15 barriers of small molecules on Ru, Rh, Ir and NiAl, derived from measurements (three are those of functionals that match molecular beams, one of them RPBE), the mean absolute error was 0.41 eV (46% of the mean size) in rev-vdW-DF2, 0.50 (55%) in r²SCAN+rVV10, 0.35 (39%) in optB88-vdW and 0.16 (18%) in RPBE. On average rev-vdW-DF2 put the 7 from the gas 0.56 eV (77%) too low, the 5 splittings on the surface 0.29 eV (31%) too low and the 3 recombinations 0.28 eV (22%) too high. In rev-vdW-DF2, 29 differences between them of over 0.2 eV (0.87 on average) were 58% off, and 86% had the right sign. So rev-vdW-DF2 missed our pass mark (0.2 eV and 25%, with differences under 50% off and 85% right in sign). RPBE met it. Trends between faces are barely tested. No measured case had a halogen, a precursor or a large ligand, or was on Mo or a silicide.", "In all 26 whole reactions that were checked against tabulated enthalpies (of metal halides, carbonyls and RuO₄), all four methods put the way from the gaseous precursor to the film too far uphill, by a mean 1.6 to 1.9 eV a molecule (47% to 57% of the mean size). Their spread doesn't show this error, and how it's shared among the steps is unknown.", "A random 162 steps were searched again on PET-MAD alone, about three times as hard and from another seed. In rev-vdW-DF2 its top was over 0.1 eV lower (about 14% of a typical barrier) in 24, and that much higher in 11. Only 10 of the lower ones were converged saddles that lead to the products, and those were at most 0.5 eV lower.", "As a test of the program alone, VASP made r²SCAN+rVV10 single points on the same structures for 1099 steps of smaller fragments without spin. Its barriers differed from our DFT code's by a mean 0.004 eV (0.6% of their mean size), and by at most 0.03."], "outcome": "The top is a saddle that was converged on DFT's forces, with a negative curvature along its mode. DFT relaxations from its two sides gave the structures before and after it. Those could stop at 0.05 eV/Å, so either may be a shelf and no true minimum.", "top_above_the_reactants_eV": {"rev-vdW-DF2": 0.99, "r²SCAN+rVV10": 1.02, "optB88-vdW": 0.96, "RPBE": 0.93, "range": "0.09 eV, 9% of their mean size (0.06 eV without RPBE)"}, "reaction_energy_eV": {"rev-vdW-DF2": 0.36, "r²SCAN+rVV10": 0.37, "optB88-vdW": 0.39, "RPBE": 0.41, "range": "0.05 eV, 13% of their mean size (0.03 eV without RPBE)", "signs": "agree"}, "rates": {"about": "By transition-state theory, at kT/h over the highest in free energy of the top and the two sides, with no tunnelling, diffusion or count of equivalent paths. Where two fragments meet, a constant is per site, and is to be multiplied by both coverages. The adsorbate's atoms vibrate harmonically on a rigid slab, with imaginary modes and those under 50 cm⁻¹ raised to that, which understates the entropy of what is loosely bound.", "°C": [200, 300, 400], "forward": {"rev-vdW-DF2_zero_point_change_to_the_top_eV": -0.03, "rev-vdW-DF2_prefactor_over_the_top_at_300_°C_per_s": "1.1e+13", "log10_rate_constant_per_s": {"rev-vdW-DF2": [2.7, 4.6, 5.8], "r²SCAN+rVV10": [2.4, 4.3, 5.6], "optB88-vdW": [3.0, 4.8, 6.1], "RPBE": [3.3, 5.1, 6.3], "range": [0.9, 0.8, 0.7], "range_without_RPBE": [0.6, 0.5, 0.5]}}, "backward": {"rev-vdW-DF2_zero_point_change_to_the_top_eV": -0.01, "rev-vdW-DF2_prefactor_over_the_top_at_300_°C_per_s": "6.2e+12", "log10_rate_constant_per_s": {"rev-vdW-DF2": [6.2, 7.3, 8.2], "r²SCAN+rVV10": [6.0, 7.2, 8.0], "optB88-vdW": [6.8, 7.8, 8.6], "RPBE": [7.3, 8.2, 8.9], "range": [1.3, 1.0, 0.9], "range_without_RPBE": [0.8, 0.6, 0.6]}}}, "in_rev-vdW-DF2": {"apart": {"MoCpN*": "Mo to 4 Mo; C to 1 Mo (×2); C to 3 Mo; H to 1 Mo; N to 3 Mo", "Mo(Cp)*": "Mo to 4 Mo; C to 1 Mo; C to 2 Mo (×4)", "N*": "N to 3 Mo"}, "along_the_path": {"before": {"eV_against_the_top_on_the_structures_mesh": -0.95, "parting_Mo1–N12_Å": 2.06, "bonded": "Mo to 4 Mo; C to 1 Mo (×2); C to 3 Mo; H to 1 Mo; N to 3 Mo"}, "top": {"eV_against_the_top_on_the_structures_mesh": 0.0, "parting_Mo1–N12_Å": 3.02, "bonded": "Mo to 4 Mo; C to 1 Mo (×2); C to 3 Mo; H to 1 Mo; N to 3 Mo"}, "after": {"eV_against_the_top_on_the_structures_mesh": -0.28, "parting_Mo1–N12_Å": 3.6, "bonded": "Mo to 4 Mo; C to 1 Mo (×2); C to 3 Mo; H to 1 Mo; N to 3 Mo"}}, "at_the_top": {"bonds_to_the_slab_Å": {"Mo1–Mo(s)": [2.39, 2.46, 2.75, 2.96], "C2–Mo(s)": [2.38], "C4–Mo(s)": [2.36, 2.47, 2.58], "H5–Mo(s)": [2.12], "C6–Mo(s)": [2.31], "N12–Mo(s)": [1.94, 1.94, 2.4]}, "own_bonds_Å": {"Mo1–C2": 2.4, "C2–C4": 1.51, "C4–C6": 1.48, "C6–C8": 1.41, "Mo1–C10": 2.22, "C2–C10": 1.47, "C8–C10": 1.42}, "bader_charge_e": -1.77, "bader_charges_e": {"Mo1": 0.31, "C2": -0.27, "C4": -0.35, "C6": -0.21, "C8": -0.03, "C10": -0.22, "N12": -1.22}, "work_function_eV": {"clean": 4.84, "with_it": 4.02}, "d_band_centre_of_the_bonded_atoms_when_clean_eV": -0.21, "largest_move_of_a_slab_atom_Å": 0.19, "wavenumbers_cm-1": "231i 94 101 132 141 187 212 229 262 335 494 526 529 551 566 664 742 794 806 846 873 895 970 1020 1035 1046 1117 1207 1266 1349 1382 2573 3007 3020 3052 3117", "structure_Å": "Mo1 0.00 0.00 1.87; C2 -1.63 1.63 2.54; H3 -2.57 1.19 2.88; C4 -1.64 3.01 1.92; H5 -2.61 3.58 2.10; C6 -0.41 3.68 2.41; H7 -0.32 4.76 2.51; C8 0.29 2.78 3.24; H9 1.21 3.03 3.77; C10 -0.43 1.57 3.38; H11 -0.33 0.92 4.26; N12 1.12 -2.72 1.20; Mo(s) -0.93 -1.34 0.04; Mo(s) -1.78 1.25 0.19; Mo(s) 1.92 -1.36 0.07; Mo(s) 1.00 1.21 0.07; Mo(s) -2.76 3.82 0.00; Mo(s) 0.06 3.79 0.15; Mo(s) 0.05 -3.90 0.10; Mo(s) 2.83 -3.92 0.02"}}, "notes_on_the_results": {"doubts": ["Mo(Cp)* has a ring that lies on the slab, and holds its Mo by only one carbon, so it's well on the way to splitting."]}, "run_times": ["a search for a fragment's poses with the learned potential PET-MAD (76 atoms): 467 s on 16 vCPUs (AMD EPYC).", "a search for a step's saddles with the learned potential PET-MAD (76 atoms): 713 s on 16 vCPUs (AMD EPYC).", "rev-vdW-DF2 search for a saddle and its ends in our DFT code, with the learned potential PET-MAD choosing the steps, 2 runs (76 atoms): 916 to 1,348 s each on 16 vCPUs (AMD EPYC).", "rev-vdW-DF2 relaxation of a slab in our DFT code (64 atoms): 29 s on 16 vCPUs (AMD EPYC).", "rev-vdW-DF2 single point on a slab in our DFT code, with a search for lower electronic states, 3 runs (64 to 76 atoms): 20 to 442 s each on 16 vCPUs (AMD EPYC).", "r²SCAN+rVV10 single point on a slab in our DFT code, with a search for lower electronic states, 2 runs (64 to 76 atoms): 166 to 242 s each on 16 vCPUs (AMD EPYC).", "optB88-vdW single point on a slab in our DFT code, with a search for lower electronic states, 2 runs (64 to 76 atoms): 41 to 81 s each on 16 vCPUs (AMD EPYC).", "RPBE single point on a slab in our DFT code, with a search for lower electronic states, 2 runs (64 to 76 atoms): 45 to 68 s each on 16 vCPUs (AMD EPYC).", "searches for saddles and their ends with a learned potential, and not DFT (76 atoms): 23 s on one shared H100.", "rev-vdW-DF2 force constants of an adsorbate by finite differences in our DFT code, 2 runs (76 atoms): 673 to 767 s each on 16 vCPUs (AMD EPYC)."]}